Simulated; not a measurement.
{"formula": "Hf3PdAl3Ge2", "space_group": "P-62m", "property": "orbital make-up of the electronic states", "method": {"name": "r²SCAN, with Löwdin's projections of the states", "program": "our DFT code", "known_error": "In our tests on 61 crystals, our DFT code and VASP agreed within 0.05 eV on a centre and 1 point on a share nine times in ten, but another choice of orbitals often changes a share by 10 to 60% of itself, and typically moves a centre by 0.1 eV, or by 0.3 for an early metal's d and 0.7 for a metal's p."}, "notes": ["Our DFT code projects the states on free atoms' orbitals, made orthogonal by Löwdin's method, and our own script averages over energy, so counts and shares are approximate.", "A shell's centre is the mean energy of the middle 80% of its filled states, over all its element's atoms, and its marks are the means around their 10% and 90% points. Its count includes its share of the bonds, so a formally empty shell has one too.", "Energies are from the Fermi level, and states are counted down to −12 eV, or −17 for Hf 5d, Al 3p, Ge 4s and Ge 4p. A shell may have gaps between its marks, so its centre is a mean and needn't be a level. Weight in a distant band can pull a mark far out, and the centre too.", "Densities of states are of both spins, and are converged to about 5%, except beside narrow peaks and in dips. Those at the Fermi level are averaged over about 0.1 eV, so beside a steep edge they take in its tail.", "The rest of the states lies in shells that aren't named, such as most elements' outer s, or in no orbital, as between the atoms. Most metals' empty p shells aren't projected on, so their neighbours' counts and shares take in part of that weight.", "These states are calculated without spin–orbit coupling, which would split Hf 5d."], "values": {"filled_shells": {"Hf 5d": {"electrons_per_atom": 3.2, "centre_eV": -2.71, "lower_mark_eV": -7.2, "upper_mark_eV": -0.3}, "Pd 4d": {"electrons_per_atom": 9.2, "centre_eV": -4.87, "lower_mark_eV": -6.1, "upper_mark_eV": -3.0}, "Al 3p": {"electrons_per_atom": 2.2, "centre_eV": -4.18, "lower_mark_eV": -9.2, "upper_mark_eV": -0.9}, "Ge 4s": {"electrons_per_atom": 1.2, "centre_eV": -9.97, "lower_mark_eV": -11.5, "upper_mark_eV": -5.6}, "Ge 4p": {"electrons_per_atom": 3.0, "centre_eV": -4.06, "lower_mark_eV": -7.1, "upper_mark_eV": -1.9}}, "states_at_the_fermi_level_per_eV_per_atom": 0.48, "mean_states_per_eV_per_atom_in_ranges_from_the_fermi_level": {"−1.5 to 0 eV": 0.4, "−0.3 to 0 eV": 0.56, "0 to 0.3 eV": 0.66, "0 to 1.5 eV": 0.5}, "shares_at_the_fermi_level_percent": {"Hf 5d": 71, "Al 3p": 9, "Pd 4d": 4, "Ge 4p": 4, "the rest": 13}, "states_at_the_fermi_level_per_eV_per_atom_of_its_element": {"Hf 5d": 1.02, "Pd 4d": 0.16, "Al 3p": 0.13, "Ge 4s": 0.007, "Ge 4p": 0.078}}, "structure": {"cell": {"a": 6.784, "c": 3.856}, "sites": [["Hf", "3f", 0.406, 0, 0], ["Pd", "1a", 0, 0, 0], ["Al", "3g", 0.7561, 0, 0.5], ["Ge", "2d", "1/3", "2/3", 0.5]], "relaxed_in": "r²SCAN", "starting_structure": "a calculated one from the Alexandria database"}, "ground_state": {"method": "r²SCAN", "program": "our DFT code", "energy_above_hull_meV_per_atom": 95, "magnetic_order": "none"}, "notes_on_the_results": {"notes": ["Within 1.5 eV of the Fermi level the density of states, per eV and atom and averaged over about 0.1 eV, is highest (0.88) at the upper end of that range. Within 1.5 eV of the Fermi level it is lowest (0.22) at −1.40 eV."]}, "run_times": {"this_property": ["Our DFT code, r²SCAN single point with density of states (9 atoms, 324 k-points, 2,057-point k-mesh for the density of states): 54 s on 4 vCPUs (AMD EPYC)."]}}